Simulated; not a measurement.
{"formula": "CsTlMnCl4", "space_group": "P2_1/m", "property": "electric field gradients and quadrupole couplings", "method": {"name": "r²SCAN+U+rVV10 (U = 1.7 eV on Mn)", "program": "dft", "known_error": "In our tests on 74 crystals, none a known magnet or with a U, 83 quadrupole couplings lay typically 10% from the measured ones, but small ones can be far off, and in four salts with nearly degenerate d orbitals Fe's Mössbauer splittings were mostly 1.6 to 3 times too large."}, "notes": ["The gradients are for atoms at rest. Vzz is the tensor's principal value of largest size. A coupling is the size of eQVzz/h, for the isotope's tabulated quadrupole moment Q (Stone, IAEA, INDC(NDS)-0833, 2021). A site's number counts its element's sites in the structure's order.", "Spin–orbit coupling is left out, which can move the gradients at and beside Tl. In our tests it moved some heavy elements' by next to nothing, and Bi's in Bi₂Se₃ by over half.", "We haven't compared a gradient at Tl with measurement, so the known error doesn't cover it.", "The gradients are those of the magnetic state, whose order, uneven filling of the orbitals or slight distortion can give a site a gradient or an asymmetry that the structure's symmetry forbids. Where it makes a site's atoms differ, the largest is given. An NQR line leaves out the hyperfine field of that order, which would split it.", "The remaining notes are on the crystal's structure and ground state.", "In our tests on five chlorides and bromides, the gap in r²SCAN with a U was up to 1.5 eV too narrow.", "With spin–orbit coupling a gap in r²SCAN+U+rVV10 is usually too narrow, so it needn't be nearer the real one than the gap without.", "r²SCAN+U+rVV10 can choose the wrong magnetic order, or give one to a crystal that really has none."], "caution": "Some of these results are doubtful; see the notes after them.", "structure": {"cell": {"a": 6.428, "b": 7.179, "c": 10.125, "beta": 113.59}, "sites": [["Cs", "2e", 0.1493, 0.25, 0.4047], ["Tl", "2e", 0.3248, 0.25, 0.984], ["Mn", "2e", 0.6788, 0.25, 0.788], ["Cl", "2e", 0.8804, 0.25, 0.0423], ["Cl", "2e", 0.9081, 0.25, 0.6586], ["Cl", "4f", 0.556, 0.4858, 0.2715]], "relaxed_in": "r²SCAN+U+rVV10 (U = 1.7 eV on Mn)", "starting_structure": "a calculated one from the Alexandria database"}, "values": {"sites": {"Cs": {"Vzz_1e21_V_per_m2": 3.09, "asymmetry": 0.92, "isotope": "133Cs", "quadrupole_coupling_size_MHz": 0.256, "highest_NQR_line_MHz": 0.05}, "Tl": {"Vzz_1e21_V_per_m2": 8.01, "asymmetry": 0.63}, "Mn": {"Vzz_1e21_V_per_m2": 1.15, "asymmetry": 0.76, "isotope": "55Mn", "quadrupole_coupling_size_MHz": 9.15, "highest_NQR_line_MHz": 2.52}, "Cl1": {"Vzz_1e21_V_per_m2": 4.58, "asymmetry": 0.64, "Vzz_axis": "towards a neighbouring Mn", "isotope": "35Cl", "quadrupole_coupling_size_MHz": 9.04, "highest_NQR_line_MHz": 4.82}, "Cl2": {"Vzz_1e21_V_per_m2": 6.22, "asymmetry": 0.07, "Vzz_axis": "towards a neighbouring Mn", "isotope": "35Cl", "quadrupole_coupling_size_MHz": 12.3, "highest_NQR_line_MHz": 6.15}, "Cl3": {"Vzz_1e21_V_per_m2": 4.93, "asymmetry": 0.61, "Vzz_axis": "towards a neighbouring Mn", "isotope": "35Cl", "quadrupole_coupling_size_MHz": 9.75, "highest_NQR_line_MHz": 5.17}}}, "ground_state": {"method": "r²SCAN+U+rVV10", "program": "dft", "energy_above_hull_meV_per_atom": 54, "magnetic_order": "antiferromagnetic"}, "notes_on_the_results": {"notes": ["By Löwdin's projections, Cl1's p orbital along the axis of Vzz holds 1.80 electrons, and the two across it 1.86 each on average; Cl2's p orbital along the axis of Vzz holds 1.79 electrons, and the two across it 1.87 each on average; Cl3's p orbital along the axis of Vzz holds 1.81 electrons, and the two across it 1.86 each on average. These counts move charge from anions to cations, so they compare only between sites with like neighbours, and to about 0.03 electron. In our tests an imbalance of under 0.2 electron followed the gradient poorly.", "Where the asymmetry is near 1, Vzz's sign and axis say little."]}, "run_times": {"this_property": ["r²SCAN+U+rVV10 single point with electric field gradients (14 atoms, 90 k-points, spin-polarised): 61 s on 16 vCPUs (Intel Xeon).", "r²SCAN+U+rVV10 single point (14 atoms, 90 k-points, spin-polarised): 1.9 min on 16 vCPUs (Intel Xeon).", "Together these used 46 vCPU-minutes."]}}